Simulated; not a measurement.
{"property": "how strain changes a hop's barrier", "host": "hcp Ti", "formula": "Ti", "defect": "Mn on a site of Ti paired with a vacancy of Ti", "symbol": "Mn_Ti–v_Ti", "method": "Plane-wave PAW DFT, in a supercell of 96 sites with 4×4×3 k-points, Methfessel–Paxton smearing of 0.2 eV and the defect's own symmetry, at 0 K and without vibrations, dispersion or spin–orbit coupling. The starts are the lowest form and the highest saddle of the lowest path for long-range travel that a search with elastic bands had found in r²SCAN, without strain and with an older build. That path keeps the vacancy within 4.2 Å of the guest. PBEsol relaxed the atoms to 0.005 eV/Å without strain, and to 0.01 at each strain of the series. The saddle, to twice those forces, came from a minimum-mode search on 2×2×2 k-points that tested its curvature and order once but not its ends, and was mostly followed by relaxations across that mode and our own Newton steps along it. r²SCAN and RPBE each moved the atoms again, without strain. Each method has its own lattice and elastic constants, and its cutoff's middle is 390 eV in PBEsol, 570 eV in r²SCAN and 390 eV in RPBE. Each relaxed cell was searched for lower electronic states of that symmetry. A strained one starts from the unstrained structure and magnetic order, so another form may come lower under strain. Dipoles come from the stress less the perfect supercell's, averaged over the defect's own symmetry.", "known_error": "This kind missed its check against measurements. The main methods missed five measured migration volumes, all small and four of them in metals, by 93% of their mean size on average, and one in its sign. PBEsol came within 15% on average of ten activation volumes of diffusion in Cu, Ag, Au and Al, but those are mostly the vacancy's formation. Five interstitials' anisotropies at rest in bcc metals came within 4% on average, though four were measured only as one range. No compound or saddle's anisotropy was checked. The k-mesh suits the barrier and the migration volume, in which its error mostly cancels, but is coarse for each state's own relaxation volume and dipole. ", "definitions": "Strain and stress are positive in tension. The conventional cell's a lies along x and its b in the plane of x and y, and tensors are listed as xx, yy, zz, yz, xz and xy. The elastic dipole is minus the formation energy's slope in the strain, with the atoms' chemical potentials fixed. The relaxation volume is that energy's slope in the pressure, where 1 Å³ is 6.24 meV/GPa. It's the crystal's change of volume at a fixed number of sites. An atom's listed neighbours are only its nearest, and may leave out bonds that are over about a tenth longer. So these volumes and the series leave out the new site that a vacancy's atom may take elsewhere, which its formation volume and enthalpy would include. The barrier is the saddle's energy over the lowest form's, which needn't lie beside it, and leaves out the defect's formation. The migration dipole is the saddle's less the mean over the lowest form's orientations, and a positive migration volume means that pressure raises the barrier. Under biaxial strain the crystal is a film on the named plane with a free face, and under uniaxial stress a bar along the named direction with free sides, both by linear elasticity. Slopes are for the printed orientation under each equivalent plane or direction. The series takes at each sign the one that lowers the energy most, as if the defect could turn, and does so for the form and the saddle separately, so it gives the easiest copy of this hop, which needn't be enough for long-range travel. The barrier's slopes hold only while a strain splits the lowest form's orientations by less than kT.", "notes": ["In this host the slopes under biaxial strain or uniaxial stress may depend on the k-mesh. In three of eight repeats on a finer k-mesh in non-cubic metals, a single defect's slope under biaxial strain or uniaxial stress moved by 12 to 17%, while its volume held.", "Another form lay within 0.15 eV of the lowest, and could fall below it under strain.", "Another path's top lay within 0.15 eV of this saddle, and could come lower under strain.", "Without strain, one such path runs only within one plane, or any equivalent one, and the search found none as low that spreads further.", "r²SCAN has no value for the saddle, since an atom moved 0.44 Å from PBEsol's structure.", "RPBE has no value for the saddle, since an atom moved 0.44 Å from PBEsol's structure.", "At a biaxial strain of +1% in PBEsol, the saddle may have changed its form, as its spin moved.", "At a biaxial strain of +2% in PBEsol, the saddle may have changed its form, as an atom moved 0.21 Å and its spin moved."], "host_crystal": {"space_group": "P6_3/mmc", "a_b_c_Å": {"PBEsol": [2.901, 2.901, 4.589], "r²SCAN": [2.936, 2.936, 4.637], "RPBE": [2.967, 2.967, 4.695]}, "volume_per_atom_Å3": {"PBEsol": 16.72, "r²SCAN": 17.3, "RPBE": 17.89}, "bulk_modulus_GPa": {"PBEsol": 120, "r²SCAN": 118, "RPBE": 106}, "elastic_constants_in_PBEsol_GPa": {"C11": 178, "C12": 95, "C13": 82, "C33": 201, "C44": 41, "C66": 41}}, "lowest_form": {"structure_in_PBEsol": {"point_group_within_0.04_Å": "m", "in_words": "One Mn has 11 Ti at 2.73 to 2.90 Å, and lies on a site of Ti, which in the perfect crystal has 12 neighbours at a mean 2.87 Å. A site of Ti, which in the perfect crystal has 12 neighbours at a mean 2.87 Å, is empty, with 11 Ti at 2.72 to 2.95 Å and 1 Mn at 2.87 Å from its middle. The largest moments, in μB, are 2.68 on Mn, -0.19 on Ti and -0.19 on Ti.", "nearest_atoms_Å": ["Mn -0.74 0.43 -1.15", "Ti 0.66 -2.03 -1.05", "Ti 2.09 0.45 -1.05", "Ti -0.60 2.00 1.08", "Ti -2.03 -0.48 1.08", "Ti 0.72 -0.41 -3.34", "Ti -0.72 2.05 -3.41", "Ti -2.13 -0.41 -3.41", "Ti 0.75 -2.10 3.39", "Ti 2.19 0.40 3.39", "Ti -0.70 0.40 3.44", "Ti -2.17 2.89 -1.13", "Ti -3.58 0.43 -1.13", "Ti 2.24 -2.92 1.14", "Ti 3.65 -0.48 1.14", "Ti 0.76 2.91 -1.17", "Ti -2.14 -2.12 -1.17", "Ti 2.21 2.13 1.16", "Ti -0.75 -2.98 1.16"]}, "change_in_the_cell's_moment_μB": {"PBEsol": 2.8, "r²SCAN": 2.8, "RPBE": 2.9}, "guest's_moment_μB": {"PBEsol": 2.7, "r²SCAN": 3.6, "RPBE": 3.2}, "elastic_dipole_eV": {"PBEsol": [-9.2, -7.7, -10.3, -0.5, 0.9, 1.2], "r²SCAN": [-5.6, -5.1, -6.2, -0.1, 0.1, 0.4], "RPBE": [-6.8, -5.9, -7.7, -0.3, 0.6, 0.8]}, "relaxation_volume_Å3": {"PBEsol": -12.1, "r²SCAN": -7.7, "RPBE": -10.3}}, "saddle": {"structure_in_PBEsol": {"point_group_within_0.04_Å": "m", "in_words": "One Mn lies between the sites, with 1 Ti at 2.23 Å and 5 Ti at 2.73 to 2.75 Å. A site of Ti, which in the perfect crystal has 12 neighbours at a mean 2.87 Å, is empty, with 11 Ti at 2.61 to 3.00 Å from its middle. A site of Ti, which in the perfect crystal has 12 neighbours at a mean 2.87 Å, is empty, with 11 Ti at 2.71 to 3.05 Å from its middle. The largest moments, in μB, are 1.61 on Mn, -0.19 on Ti, -0.12 on Ti and -0.10 on Ti.", "nearest_atoms_Å": ["Mn -0.12 -0.40 0.00", "Ti -2.21 -1.18 0.00", "Ti 2.11 -1.81 2.12", "Ti 2.11 -1.81 -2.12", "Ti 2.04 1.28 0.00", "Ti 0.83 0.64 2.35", "Ti 0.83 0.64 -2.35", "Ti -0.66 3.08 2.22", "Ti -0.66 3.08 -2.22", "Ti -0.64 -1.86 2.27", "Ti -0.64 -1.86 -2.27", "Ti -2.08 0.61 2.22", "Ti -2.08 0.61 -2.22", "Ti -0.55 -3.49 0.00", "Ti 0.81 3.91 0.00", "Ti -3.54 1.51 0.00", "Ti -2.15 3.95 0.00", "Ti 2.21 -3.60 0.00", "Ti 3.70 -1.02 0.00"]}, "change_in_the_cell's_moment_μB": {"PBEsol": 0.8}, "guest's_moment_μB": {"PBEsol": 1.6}, "elastic_dipole_eV": {"PBEsol": [-7.5, -10.3, -12.8, 0.0, 0.0, 2.2]}, "relaxation_volume_Å3": {"PBEsol": -13.6}}, "hop": {"largest_moves_between_its_ends": "Mn by (-1.5, 2.5, 0.0) Å", "barrier_eV": {"PBEsol": 0.57}, "migration_dipole_eV": {"PBEsol": [1.0, -1.9, -2.5, 0.0, 0.0, 2.2]}, "migration_volume_Å3": {"PBEsol": -1.5}, "slopes_of_the_barrier": {"meV_per_%_of_biaxial_strain": {"(0 0 1)": {"PBEsol": -12}}, "meV_per_%_of_strain_under_uniaxial_stress": {"[1 0 0]": {"PBEsol": -24}, "[1 1 0]": {"PBEsol": -20}, "[0 1 0]": {"PBEsol": 34}}}, "classical_rates_with_an_assumed_prefactor_of_1e13_per_s": {"at_400_°C": {"log10_of_hops_per_s": {"PBEsol": 8.7}, "factor_at_1_GPa_of_pressure": {"PBEsol": 1.2}}}}, "agreement_of_the_methods": "No second method gave the same states, so these values aren't confirmed.", "series_in_PBEsol": {"hydrostatic_pressure": {"volume_change_%": [-1.5, 0.0, 1.5], "pressure_GPa": [1.85, 0.0, -1.74], "lowest_form": {"mean_distance_from_Mn_to_its_11_nearest_Ti_Å": [2.795, 2.814, 2.832], "mean_distance_from_an_empty_site_of_Ti_to_its_neighbours_Å": [2.812, 2.833, 2.855]}, "saddle": {"mean_distance_from_Mn_to_its_1_nearest_Ti_Å": [2.227, 2.228, 2.232], "mean_distance_from_an_empty_site_of_Ti_to_its_neighbours_less_any_that_has_left_its_site_Å": [2.804, 2.822, 2.841]}, "barrier_eV": [0.555, 0.571, 0.588]}, "biaxial_strain_on_(0 0 1)": {"strain_%": [-2.0, -1.0, 0.0, 1.0, 2.0], "stress_GPa": [-4.26, -2.1, 0.0, 2.02, 3.93], "volume_change_per_unit_strain": 1.18, "lowest_form": {"mean_distance_from_Mn_to_its_11_nearest_Ti_Å": [2.783, 2.799, 2.814, 2.827, 2.839], "mean_distance_from_an_empty_site_of_Ti_to_its_neighbours_Å": [2.809, 2.822, 2.833, 2.843, 2.853]}, "saddle": {"mean_distance_from_Mn_to_its_1_nearest_Ti_Å": [2.203, 2.216, 2.228, 2.206, 2.18], "mean_distance_from_an_empty_site_of_Ti_to_its_neighbours_less_any_that_has_left_its_site_Å": [2.804, 2.813, 2.822, 2.835, 2.844]}, "barrier_eV": [0.579, 0.579, 0.571, 0.553, 0.512]}, "uniaxial_stress_along_[1 0 0]_unless_another_is_named": {"strain_%": [-1.0, 0.0, 1.0], "stress_GPa": [-1.24, 0.0, 1.11], "volume_change_per_unit_strain": 0.34, "lowest_form": {"direction": ["[1 0 0]", null, "[1 1 0]"], "mean_distance_from_Mn_to_its_11_nearest_Ti_Å": [2.806, 2.814, 2.812], "mean_distance_from_an_empty_site_of_Ti_to_its_neighbours_Å": [2.829, 2.833, 2.835]}, "saddle": {"direction": ["[0 1 0]", null, "[1 0 0]"], "mean_distance_from_Mn_to_its_1_nearest_Ti_Å": [2.26, 2.228, 2.261], "mean_distance_from_an_empty_site_of_Ti_to_its_neighbours_less_any_that_has_left_its_site_Å": [2.824, 2.822, 2.825]}, "barrier_eV": [0.551, 0.571, 0.57]}}, "run_times": ["PBEsol relaxation and search for lower states of the perfect supercell, in the DFT code (96 atoms): 50 s on 32 vCPUs (AMD EPYC).", "PBEsol relaxation and search for lower states, in the DFT code (95 atoms): 294 s on 32 vCPUs (Intel Xeon).", "PBEsol relaxations and searches for lower states under strain of the perfect supercell, in the DFT code, 5 runs (96 atoms): 106 to 193 s each on 32 vCPUs (AMD EPYC).", "PBEsol relaxations and searches for lower states under strain, in the DFT code, 3 runs (95 atoms): 871 to 957 s each on 32 vCPUs (AMD EPYC, Intel Xeon).", "PBEsol saddle search, in the DFT code (95 atoms): 1,922 s on 32 vCPUs (Intel Xeon).", "PBEsol saddle search and search for lower states, in the DFT code (95 atoms): 894 s on 32 vCPUs (Intel Xeon).", "PBEsol saddle searches and searches for lower states under strain, in the DFT code, 3 runs (95 atoms): 1,350 to 3,678 s each on 32 vCPUs (AMD EPYC, AMD EPYC 9755).", "r²SCAN relaxation and search for lower states of the perfect supercell, in the DFT code (96 atoms): 176 s on 32 vCPUs (AMD EPYC).", "r²SCAN relaxation and search for lower states, in the DFT code (95 atoms): 2,006 s on 32 vCPUs (Intel Xeon).", "r²SCAN saddle search and search for lower states, in the DFT code (95 atoms): 20,842 s on 32 vCPUs (Intel Xeon).", "RPBE relaxation and search for lower states of the perfect supercell, in the DFT code (96 atoms): 51 s on 32 vCPUs (AMD EPYC).", "RPBE relaxation and search for lower states, in the DFT code (95 atoms): 934 s on 32 vCPUs (Intel Xeon).", "RPBE saddle search and search for lower states, in the DFT code (95 atoms): 5,395 s on 32 vCPUs (Intel Xeon)."]}